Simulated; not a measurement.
{"series": "The ions of RuBrₙ(CO)2, in the gas", "what_changes": "the number of Br ligands, n", "about": "These values are gathered from the members' own records, and the series may have further members that aren't given here. A pair of members is compared in the methods that have both. The methods disagree on it if two put it in opposite orders, each by more than any stated margin, and it's otherwise too close to tell if one is within that margin. Signs are counted likewise. A percentage is null where the mean size is within the margin. Agreement between methods doesn't show that they're right.", "quantities": [{"quantity": "the vertical ionisation energy, in eV", "methods_and_checks": ["Single points in PySCF, in a triple-zeta basis with diffuse functions (quadruple zeta for CCSD(T)), on ωB97X-D3(BJ) structures, with a shared spin–orbit shift and, unless the value is vertical, zero-point energy. A member may never have been made. The check that follows covers only the members that are marked as within it. On 24 measured vertical ionisation energies of transition metals' compounds (d⁰ and d¹⁰ halides and oxides, metallocenes and two carbonyls), ωB97M-V is off by a mean of 0.22 eV (2.3%), which passes the limit of 5% that was set beforehand, as do its trends."], "members": [{"member": "Ru(CO)2", "ωB97M-V": 7.45, "PBE0-D3(BJ)": 7.56, "r²SCAN-D4": 7.63, "B2GP-PLYP-D3(BJ)": 7.89, "CCSD(T)": 7.74}, {"member": "RuBr(CO)2", "ωB97M-V": 9.29, "PBE0-D3(BJ)": 9.25, "r²SCAN-D4": 9.23, "B2GP-PLYP-D3(BJ)": 9.34, "CCSD(T)": 9.35}, {"member": "RuBr2(CO)2", "ωB97M-V": 9.29, "PBE0-D3(BJ)": 9.08, "r²SCAN-D4": 8.95, "B2GP-PLYP-D3(BJ)": 9.04, "CCSD(T)": 9.19}], "agreement": {"margin": 0.05, "all methods": {"on_each_member's_sign": {"agree": 3, "disagree": 0}, "on_each_pair's_order": {"agree": 2, "disagree": 0, "too_close_to_tell": 1}}, "PBE0-D3(BJ) against ωB97M-V": {"on_each_member's_sign": {"agree": 3, "disagree": 0}, "on_each_pair's_order": {"agree": 2, "disagree": 0, "too_close_to_tell": 1}, "mean_difference": -0.0467, "mean_absolute_difference_as_percent_of_the_mean_size": 1.4, "mean_absolute_difference_in_changes_between_members_as_percent_of_their_mean_size": 17.4}, "r²SCAN-D4 against ωB97M-V": {"on_each_member's_sign": {"agree": 3, "disagree": 0}, "on_each_pair's_order": {"agree": 2, "disagree": 0, "too_close_to_tell": 1}, "mean_difference": -0.0733, "mean_absolute_difference_as_percent_of_the_mean_size": 2.2, "mean_absolute_difference_in_changes_between_members_as_percent_of_their_mean_size": 28.3}, "B2GP-PLYP-D3(BJ) against ωB97M-V": {"on_each_member's_sign": {"agree": 3, "disagree": 0}, "on_each_pair's_order": {"agree": 2, "disagree": 0, "too_close_to_tell": 1}, "mean_difference": 0.08, "mean_absolute_difference_as_percent_of_the_mean_size": 2.8, "mean_absolute_difference_in_changes_between_members_as_percent_of_their_mean_size": 37.5}, "CCSD(T) against ωB97M-V": {"on_each_member's_sign": {"agree": 3, "disagree": 0}, "on_each_pair's_order": {"agree": 2, "disagree": 0, "too_close_to_tell": 1}, "mean_difference": 0.0833, "mean_absolute_difference_as_percent_of_the_mean_size": 1.7, "mean_absolute_difference_in_changes_between_members_as_percent_of_their_mean_size": 21.2}}}, {"quantity": "the adiabatic ionisation energy, in eV", "methods_and_checks": ["Single points in PySCF, in a triple-zeta basis with diffuse functions (quadruple zeta for CCSD(T)), on ωB97X-D3(BJ) structures, with a shared spin–orbit shift and, unless the value is vertical, zero-point energy. A member may never have been made. Each ion has the lowest form that any start reached. Other isomers weren't searched for, and may lie lower. The check that follows covers only the members that are marked as within it. On 23 measured adiabatic ionisation energies of transition metals' compounds (small oxides, carbonyls, Cp compounds and three monofluorides), ωB97M-V is off by a mean of 0.22 eV (2.9%), which passes the limit of 5% that was set beforehand, as do its trends."], "members": [{"member": "Ru(CO)2", "note": "ωB97M-V is 0.42 eV from CCSD(T) for this value, so the main value is unsure.", "ωB97M-V": 7.21, "PBE0-D3(BJ)": 7.44, "r²SCAN-D4": 7.6, "B2GP-PLYP-D3(BJ)": 7.82, "CCSD(T)": 7.63}, {"member": "RuBr(CO)2", "ωB97M-V": 8.58, "PBE0-D3(BJ)": 8.7, "r²SCAN-D4": 8.73, "B2GP-PLYP-D3(BJ)": 8.71, "CCSD(T)": 8.65}, {"member": "RuBr2(CO)2", "note": "The quartet of RuBr2(CO)2⁺ lies too close to its doublet to be sure of its spin.", "ωB97M-V": 9.07, "PBE0-D3(BJ)": 8.98, "r²SCAN-D4": 8.95, "B2GP-PLYP-D3(BJ)": 8.99, "CCSD(T)": 9.08}], "agreement": {"margin": 0.05, "all methods": {"on_each_member's_sign": {"agree": 3, "disagree": 0}, "on_each_pair's_order": {"agree": 3, "disagree": 0}}, "PBE0-D3(BJ) against ωB97M-V": {"on_each_member's_sign": {"agree": 3, "disagree": 0}, "on_each_pair's_order": {"agree": 3, "disagree": 0}, "mean_difference": 0.0867, "mean_absolute_difference_as_percent_of_the_mean_size": 1.8, "mean_absolute_difference_in_changes_between_members_as_percent_of_their_mean_size": 17.2}, "r²SCAN-D4 against ωB97M-V": {"on_each_member's_sign": {"agree": 3, "disagree": 0}, "on_each_pair's_order": {"agree": 3, "disagree": 0}, "mean_difference": 0.14, "mean_absolute_difference_as_percent_of_the_mean_size": 2.7, "mean_absolute_difference_in_changes_between_members_as_percent_of_their_mean_size": 27.4}, "B2GP-PLYP-D3(BJ) against ωB97M-V": {"on_each_member's_sign": {"agree": 3, "disagree": 0}, "on_each_pair's_order": {"agree": 3, "disagree": 0}, "mean_difference": 0.22, "mean_absolute_difference_as_percent_of_the_mean_size": 3.3, "mean_absolute_difference_in_changes_between_members_as_percent_of_their_mean_size": 37.1}, "CCSD(T) against ωB97M-V": {"on_each_member's_sign": {"agree": 3, "disagree": 0}, "on_each_pair's_order": {"agree": 3, "disagree": 0}, "mean_difference": 0.167, "mean_absolute_difference_as_percent_of_the_mean_size": 2.0, "mean_absolute_difference_in_changes_between_members_as_percent_of_their_mean_size": 22.0}}}, {"quantity": "the adiabatic electron affinity, in eV", "methods_and_checks": ["Single points in PySCF, in a triple-zeta basis with diffuse functions (quadruple zeta for CCSD(T)), on ωB97X-D3(BJ) structures, with a shared spin–orbit shift and, unless the value is vertical, zero-point energy. A member may never have been made. Each ion has the lowest form that any start reached. Other isomers weren't searched for, and may lie lower. The check that follows covers only the members that are marked as within it. On 36 measured adiabatic electron affinities of transition metals' compounds (mostly oxides and carbonyls, with only two halides), ωB97M-V is off by a mean of 0.20 eV (9.8%), which passes the limit of 12% that was set beforehand, as do its trends."], "members": [{"member": "Ru(CO)2", "ωB97M-V": 1.18, "PBE0-D3(BJ)": 1.37, "r²SCAN-D4": 1.5, "B2GP-PLYP-D3(BJ)": 1.38, "CCSD(T)": 1.32}, {"member": "RuBr(CO)2", "note": "ωB97M-V is 0.40 eV from CCSD(T) for this value, so the main value is unsure.", "ωB97M-V": 2.56, "PBE0-D3(BJ)": 2.64, "r²SCAN-D4": 2.73, "B2GP-PLYP-D3(BJ)": 3.16, "CCSD(T)": 2.96}, {"member": "RuBr2(CO)2", "ωB97M-V": 3.25, "PBE0-D3(BJ)": 3.17, "r²SCAN-D4": 3.12, "B2GP-PLYP-D3(BJ)": 3.25, "CCSD(T)": 3.25}], "agreement": {"margin": 0.05, "all methods": {"on_each_member's_sign": {"agree": 3, "disagree": 0}, "on_each_pair's_order": {"agree": 3, "disagree": 0}}, "PBE0-D3(BJ) against ωB97M-V": {"on_each_member's_sign": {"agree": 3, "disagree": 0}, "on_each_pair's_order": {"agree": 3, "disagree": 0}, "mean_difference": 0.0633, "mean_absolute_difference_as_percent_of_the_mean_size": 5.0, "mean_absolute_difference_in_changes_between_members_as_percent_of_their_mean_size": 13.0}, "r²SCAN-D4 against ωB97M-V": {"on_each_member's_sign": {"agree": 3, "disagree": 0}, "on_each_pair's_order": {"agree": 3, "disagree": 0}, "mean_difference": 0.12, "mean_absolute_difference_as_percent_of_the_mean_size": 8.9, "mean_absolute_difference_in_changes_between_members_as_percent_of_their_mean_size": 21.7}, "B2GP-PLYP-D3(BJ) against ωB97M-V": {"on_each_member's_sign": {"agree": 3, "disagree": 0}, "on_each_pair's_order": {"agree": 3, "disagree": 0}, "mean_difference": 0.267, "mean_absolute_difference_as_percent_of_the_mean_size": 11.4, "mean_absolute_difference_in_changes_between_members_as_percent_of_their_mean_size": 29.0}, "CCSD(T) against ωB97M-V": {"on_each_member's_sign": {"agree": 3, "disagree": 0}, "on_each_pair's_order": {"agree": 3, "disagree": 0}, "mean_difference": 0.18, "mean_absolute_difference_as_percent_of_the_mean_size": 7.7, "mean_absolute_difference_in_changes_between_members_as_percent_of_their_mean_size": 19.3}}}, {"quantity": "the peak of the total cross section for ionisation by electrons, in Å²", "methods_and_checks": ["The binary-encounter-Bethe (BEB) model, on PySCF's Hartree–Fock orbitals with its threshold moved to DFT's ionisation energy, or on G₀W₀'s levels from ωB97X-D3(BJ). Both have core potentials beyond Ne. On 1 measured peak cross section of a transition metal's compound, BEB on Hartree–Fock's levels is off by 0.30 Å² (2.0%), but that is too few to judge."], "members": [{"member": "Ru(CO)2", "BEB on Hartree–Fock's levels": 11.6, "BEB on G₀W₀'s levels": 13.5}, {"member": "RuBr(CO)2", "BEB on Hartree–Fock's levels": 13.5, "BEB on G₀W₀'s levels": 15.8}, {"member": "RuBr2(CO)2", "BEB on Hartree–Fock's levels": 17.1, "BEB on G₀W₀'s levels": 19.6}], "agreement": {"BEB on G₀W₀'s levels against BEB on Hartree–Fock's levels": {"on_each_member's_sign": {"agree": 3, "disagree": 0}, "on_each_pair's_order": {"agree": 3, "disagree": 0}, "mean_difference": 2.23, "mean_absolute_difference_as_percent_of_the_mean_size": 15.9, "mean_absolute_difference_in_changes_between_members_as_percent_of_their_mean_size": 10.9}}}, {"quantity": "the mean static electronic polarisability, in Å³", "methods_and_checks": ["ωB97M-V without its VV10 term, in PySCF, with all electrons in x2c-TZVPPall and diffuse functions. The polarisability is the electronic part alone, from the dipole in small static fields. The check that follows covers only the members that are marked as within it. On 16 measured polarisabilities (of hydrides, halides, three metallocenes and OsO4), ωB97M-V is off by a mean of 0.31 Å³ (3.6%), which passes the limit of 6% that was set beforehand, as do its trends."], "members": [{"member": "Ru(CO)2", "ωB97M-V": 10.3}, {"member": "RuBr(CO)2", "ωB97M-V": 13.4}, {"member": "RuBr2(CO)2", "ωB97M-V": 17.0}]}]}